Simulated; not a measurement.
{"material": "amorphous La₀.₉Mg₀.₁O₁.₄₅ on GaN", "family": "amorphous insulators on GaN and silicon carbide", "design": {"channel": "GaN", "host": "La", "guest": "Mg", "share": 0.1, "nitrogen": 0}, "what": "one cell of amorphous La₀.₉Mg₀.₁O₁.₄₅", "formula": "La34Mg4O55", "method": "Quenched from the melt with the learned potential PET-MAD, which also gave the vibrations, and relaxed with its cell in r²SCAN (our DFT code). The gap with vibrations is from one snapshot, so its difference from the gap at rest is noisy. A gap is at Γ. It passes over one filled level for every 20 anions, and up to as many empty ones that are spread over fewer than ten atoms. The optical permittivity is from r²SCAN in VASP.", "check_against_measurements": {"summary": "Barriers for holes were compared with 18 photoemission values from three groups, mostly of simple oxides on GaN. A change of insulator within one group's values was 0.63 eV off, against 1.03 eV for predicting no change, but among the metal oxides alone it was hardly better than predicting no change. Barriers for electrons failed the same check (1.6 eV off, no better than no change), and oxynitrides, the interface's own dipole and the other properties are unchecked.", "properties": {"barrier for holes": {"bar": "missed, with an error in a change of 0.63 eV, where 0.5 was allowed and predicting no change gives 1.03", "least_change_taken_as_resolved": "0.65 eV"}}, "failed": {"barrier for electrons": "an error in a change of 1.63 eV, against a bar of 0.50 and 1.60 for predicting no change"}}, "known_limit": "Against 12 measured cases on GaN and SiC, ten of this method's conduction edges were within about 0.8 eV, as often high as low. MgO's was about 3 eV too low, and that of an oxide of Al and Ti 1.5 eV too high. So a change in the barrier for electrons between insulators was no better than predicting none.", "caveats": ["By our own rule, a cell is partly crystallised if its cations' strongest Bragg peak is over half a perfect crystal's. Glassy ones have 0.15 to 0.4 of it, and some lie between.", "The hybrid's gaps of these glasses can miss those of real films by about 2 eV either way. Silica's is 9.9 eV against a measured 8.9 (Afanas'ev and Stesmans, 2000), and MgO's barriers on GaN are 2.3 eV for holes and 0.1 for electrons, against a measured 1.2 and 2.8 (Supardan and colleagues, 2019)."], "quench_ps": 14.1, "partly_crystallised": true, "density_g_cm3": 5.955, "optical_permittivity_zz": 4.204, "gap_ev": {"r2scan": 3.889, "hse06": 4.884, "dielectric_dependent_pbe0": 5.51, "dielectric_dependent_pbe0_with_vibrations": 5.318}, "cations": {"La": {"anions_around": 6.294, "median_bond_angstrom": 2.459}, "Mg": {"anions_around": 4.0, "median_bond_angstrom": 1.967}}, "largest_force_left_ev_angstrom": 0.031, "structure_from_learned_potential": {"lattice_angstrom": [[11.627, 0.0, 0.0], [0.0, 11.627, 0.0], [0.0, 0.0, 11.627]], "sites_fractional": [["O", 0.6638, 0.4673, 0.6108], ["La", 0.9867, 0.6281, 0.6757], ["O", 0.708, 0.6329, 0.0458], ["La", 0.6363, 0.3147, 0.9512], ["O", 0.1161, 0.0973, 0.1087], ["O", 0.1013, 0.5221, 0.8141], ["O", 0.3133, 0.0115, 0.7824], ["La", 0.4195, 0.8227, 0.1972], ["La", 0.9995, 0.4714, 0.9998], ["La", 0.4421, 0.2131, 0.2101], ["O", 0.8138, 0.4322, 0.8953], ["O", 0.6202, 0.3445, 0.1454], ["Mg", 0.0239, 0.0047, 0.2147], ["La", 0.6136, 0.3437, 0.4445], ["O", 0.8211, 0.6988, 0.5685], ["O", 0.4705, 0.3148, 0.5745], ["O", 0.1601, 0.1726, 0.5765], ["La", 0.7751, 0.064, 0.6681], ["O", 0.4123, 0.8156, 0.4135], ["La", 0.2571, 0.0246, 0.9812], ["La", 0.7475, 0.8096, 0.1398], ["O", 0.6125, 0.165, 0.3269], ["O", 0.0904, 0.8965, 0.3288], ["O", 0.5586, 0.7017, 0.5888], ["O", 0.0365, 0.6713, 0.4738], ["La", 0.2275, 0.7196, 0.4577], ["O", 0.9541, 0.0031, 0.5661], ["O", 0.0909, 0.355, 0.3981], ["La", 0.1193, 0.9968, 0.6897], ["O", 0.2536, 0.6978, 0.2612], ["La", 0.9605, 0.5044, 0.3755], ["La", 0.1063, 0.3303, 0.7276], ["La", 0.2948, 0.3428, 0.4771], ["O", 0.3514, 0.5634, 0.5005], ["O", 0.777, 0.2253, 0.5437], ["O", 0.2691, 0.1996, 0.3366], ["Mg", 0.7576, 0.5896, 0.8942], ["La", 0.4098, 0.863, 0.6614], ["O", 0.6272, 0.8512, 0.2752], ["La", 0.9537, 0.1573, 0.9547], ["O", 0.5003, 0.4459, 0.8836], ["O", 0.9345, 0.3007, 0.1001], ["La", 0.8995, 0.8414, 0.4464], ["O", 0.6226, 0.6363, 0.8103], ["O", 0.9336, 0.8984, 0.1175], ["La", 0.7012, 0.789, 0.7116], ["O", 0.9602, 0.4281, 0.6024], ["O", 0.7288, 0.9255, 0.5291], ["O", 0.4261, 0.0467, 0.5399], ["La", 0.0623, 0.7298, 0.1937], ["O", 0.6478, 0.1998, 0.778], ["O", 0.0355, 0.679, 0.006], ["O", 0.4534, 0.1793, 0.9698], ["O", 0.7925, 0.9488, 0.8453], ["La", 0.6708, 0.5268, 0.2142], ["O", 0.0737, 0.509, 0.1966], ["La", 0.7823, 0.2186, 0.2162], ["O", 0.2921, 0.3305, 0.1287], ["O", 0.3822, 0.6918, 0.7833], ["O", 0.3044, 0.3296, 0.735], ["O", 0.4881, 0.6221, 0.172], ["La", 0.5744, 0.983, 0.4103], ["Mg", 0.6918, 0.6075, 0.5264], ["O", 0.0826, 0.7896, 0.7593], ["La", 0.1136, 0.274, 0.2081], ["O", 0.2762, 0.8382, 0.032], ["La", 0.6106, 0.0189, 0.9287], ["La", 0.4434, 0.1658, 0.7054], ["O", 0.8685, 0.6944, 0.2732], ["La", 0.2645, 0.0187, 0.4085], ["O", 0.1065, 0.3029, 0.9277], ["La", 0.321, 0.3614, 0.935], ["La", 0.7971, 0.3565, 0.7001], ["O", 0.6085, 0.5604, 0.3942], ["O", 0.2317, 0.887, 0.5684], ["La", 0.4794, 0.5258, 0.6884], ["O", 0.9557, 0.1342, 0.3009], ["O", 0.4336, 0.3751, 0.3324], ["O", 0.9378, 0.1998, 0.7512], ["O", 0.5643, 0.8506, 0.027], ["O", 0.5697, 0.9594, 0.7392], ["La", 0.9536, 0.8444, 0.9123], ["O", 0.3103, 0.552, 0.0075], ["O", 0.7444, 0.1422, 0.0275], ["O", 0.7976, 0.3965, 0.3252], ["La", 0.9769, 0.2011, 0.4868], ["La", 0.5011, 0.6535, 0.9645], ["La", 0.2119, 0.6889, 0.8906], ["O", 0.4044, 0.0134, 0.2549], ["Mg", 0.4842, 0.6622, 0.4411], ["O", 0.8565, 0.6944, 0.8142], ["O", 0.077, 0.0086, 0.8881], ["La", 0.3221, 0.5168, 0.2085]]}, "structure_after_r2scan": {"lattice_angstrom": [[11.479, -0.108, -0.062], [-0.108, 11.442, -0.052], [-0.062, -0.052, 12.102]], "sites_fractional": [["O", 0.664, 0.4673, 0.6139], ["La", 0.9918, 0.6306, 0.674], ["O", 0.711, 0.6194, 0.0471], ["La", 0.6433, 0.3139, 0.954], ["O", 0.1144, 0.0953, 0.1066], ["O", 0.0997, 0.5238, 0.8139], ["O", 0.312, 0.0159, 0.7775], ["La", 0.4232, 0.8286, 0.1956], ["La", 0.0045, 0.4698, 0.9958], ["La", 0.4412, 0.2151, 0.2152], ["O", 0.819, 0.4266, 0.8936], ["O", 0.6191, 0.3405, 0.1417], ["Mg", 0.0224, 0.0038, 0.2132], ["La", 0.6164, 0.3429, 0.449], ["O", 0.8219, 0.7005, 0.5742], ["O", 0.4634, 0.3195, 0.5707], ["O", 0.1609, 0.1813, 0.5751], ["La", 0.7747, 0.0629, 0.6692], ["O", 0.4168, 0.8148, 0.4142], ["La", 0.2589, 0.0315, 0.9761], ["La", 0.7482, 0.804, 0.1408], ["O", 0.6147, 0.1693, 0.3294], ["O", 0.0879, 0.8965, 0.3273], ["O", 0.5516, 0.6963, 0.5947], ["O", 0.0324, 0.6715, 0.4752], ["La", 0.2223, 0.7274, 0.4425], ["O", 0.9552, 0.0028, 0.5639], ["O", 0.0857, 0.3582, 0.3933], ["La", 0.118, 0.9977, 0.6907], ["O", 0.2551, 0.707, 0.2515], ["La", 0.9572, 0.5079, 0.3696], ["La", 0.1099, 0.3309, 0.7303], ["La", 0.2915, 0.3517, 0.4702], ["O", 0.3349, 0.5657, 0.4901], ["O", 0.7751, 0.2251, 0.5497], ["O", 0.2649, 0.2023, 0.3365], ["Mg", 0.7602, 0.5861, 0.8968], ["La", 0.4066, 0.8588, 0.6599], ["O", 0.633, 0.8624, 0.2715], ["La", 0.9523, 0.1563, 0.952], ["O", 0.5046, 0.444, 0.8892], ["O", 0.9328, 0.3008, 0.0979], ["La", 0.8965, 0.8407, 0.4482], ["O", 0.6233, 0.635, 0.8151], ["O", 0.9326, 0.8949, 0.1139], ["La", 0.7024, 0.7849, 0.7152], ["O", 0.9675, 0.4249, 0.6087], ["O", 0.7254, 0.9239, 0.5306], ["O", 0.4283, 0.046, 0.5428], ["La", 0.0593, 0.7297, 0.1887], ["O", 0.6476, 0.2031, 0.7792], ["O", 0.0379, 0.6788, 0.0059], ["O", 0.4496, 0.1706, 0.9713], ["O", 0.7961, 0.9497, 0.8418], ["La", 0.6615, 0.5246, 0.2194], ["O", 0.077, 0.5116, 0.1964], ["La", 0.7794, 0.216, 0.2116], ["O", 0.2906, 0.3275, 0.129], ["O", 0.3815, 0.6873, 0.784], ["O", 0.3125, 0.3363, 0.7461], ["O", 0.4884, 0.6257, 0.1692], ["La", 0.5748, 0.9824, 0.4126], ["Mg", 0.6883, 0.6088, 0.532], ["O", 0.0863, 0.7922, 0.7646], ["La", 0.1093, 0.2726, 0.2088], ["O", 0.2926, 0.8457, 0.0231], ["La", 0.6082, 0.015, 0.9242], ["La", 0.4413, 0.1699, 0.7008], ["O", 0.8694, 0.6875, 0.2733], ["La", 0.2639, 0.023, 0.4132], ["O", 0.1089, 0.3006, 0.9251], ["La", 0.325, 0.3557, 0.941], ["La", 0.7993, 0.3575, 0.7022], ["O", 0.6119, 0.5656, 0.3981], ["O", 0.2259, 0.8857, 0.5668], ["La", 0.4792, 0.5191, 0.6989], ["O", 0.9533, 0.1333, 0.2998], ["O", 0.4376, 0.3823, 0.3286], ["O", 0.9381, 0.1974, 0.7527], ["O", 0.5741, 0.8478, 0.0279], ["O", 0.5701, 0.9529, 0.74], ["La", 0.9543, 0.8427, 0.9123], ["O", 0.3073, 0.5504, 0.0085], ["O", 0.7417, 0.1376, 0.0251], ["O", 0.7931, 0.3909, 0.3257], ["La", 0.9752, 0.203, 0.4842], ["La", 0.5035, 0.6526, 0.9669], ["La", 0.215, 0.6908, 0.891], ["O", 0.4042, 0.0149, 0.2662], ["Mg", 0.4795, 0.6581, 0.4475], ["O", 0.8602, 0.6895, 0.8131], ["O", 0.0771, 0.0109, 0.8845], ["La", 0.3167, 0.5194, 0.2033]]}, "run_times": ["r²SCAN and HSE06 on the channel's crystal in our DFT code (4 atoms): 11 s on 16 vCPUs (Intel Xeon).", "melt, quench and vibrations of the glass with PET-MAD, 6 runs (93 atoms): 1,306 to 1,490 s each on 4 vCPUs (AMD EPYC, Intel Xeon).", "r²SCAN relaxation of the glass in our DFT code, 6 runs (93 atoms): 139 to 777 s each on 16 vCPUs (AMD EPYC).", "levels of the glass in our DFT code, once with HSE06 and twice with dielectric-dependent PBE0, 6 runs (93 atoms): 249 to 1,548 s each on 16 vCPUs (AMD EPYC, Intel Xeon).", "melt and quench of the insulator on the channel with PET-MAD, 10 runs (275 atoms): 1,322 to 2,074 s each on 16 vCPUs (AMD EPYC).", "r²SCAN relaxation of the stack in our DFT code, 10 runs (365 atoms): 658 to 1,052 s each on 16 vCPUs (AMD EPYC, Intel Xeon)."]}